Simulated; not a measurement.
{"formula": "C14H28Li4O20", "space_group": "P-1", "property": "effective masses", "method": {"name": "r²SCAN+rVV10 without spin–orbit coupling or phonons, as the bare bands' conductivity masses, averaged over each edge's carriers at 300 K", "program": "The DFT code and BoltzTraP2 26.3.1"}, "notes": ["A carrier's mass is the harmonic mean over directions.", "The distance to the next band is the least at one k-point, among the states within 0.1 eV of the edge.", "A density-of-states mass gives the effective density of states at 300 K, and can lie under the conductivity mass where a band isn't parabolic.", "Values are capped at 50 mₑ. A heavier mass is only rough, and the interpolation's noise can make it far too light.", "Coordinates of k are in the reciprocal axes of the conventional cell.", "The remaining notes are on the crystal's structure and ground state.", "The gap in r²SCAN+rVV10 is typically 20 to 30% too narrow, by our tests."], "caution": "Some of these results are doubtful; see the notes after them.", "structure": {"cell": {"a": 6.863, "b": 9.447, "c": 9.768, "alpha": 65.63, "beta": 84.7, "gamma": 82.44}, "sites": [["Li", "2i", 0.1155, 0.2393, 0.0496], ["Li", "2i", 0.2689, 0.0046, 0.3571], ["H", "2i", 0.0387, 0.9545, 0.2115], ["H", "2i", 0.1345, 0.1672, 0.5834], ["H", "2i", 0.1677, 0.5531, 0.0555], ["H", "2i", 0.204, 0.6585, 0.8882], ["H", "2i", 0.2107, 0.2591, 0.7819], ["H", "2i", 0.2403, 0.9522, 0.1184], ["H", "2i", 0.245, 0.4125, 0.8028], ["H", "2i", 0.2796, 0.0658, 0.7054], ["H", "2i", 0.307, 0.769, 0.0271], ["H", "2i", 0.4065, 0.5156, 0.237], ["H", "2i", 0.447, 0.6846, 0.3693], ["H", "2i", 0.4166, 0.8756, 0.6731], ["H", "2i", 0.5077, 0.794, 0.078], ["H", "2i", 0.5435, 0.1182, 0.169], ["C", "2i", 0.013, 0.5469, 0.5396], ["C", "2i", 0.1374, 0.4404, 0.3542], ["C", "2i", 0.1521, 0.316, 0.2952], ["C", "2i", 0.1859, 0.6261, 0.5069], ["C", "2i", 0.2508, 0.6957, 0.6056], ["C", "2i", 0.2937, 0.5287, 0.3174], ["C", "2i", 0.3172, 0.6226, 0.3928], ["O", "2i", 0.1303, 0.1795, 0.3913], ["O", "2i", 0.1571, 0.0107, 0.1696], ["O", "2i", 0.1576, 0.6647, 0.985], ["O", "2i", 0.1584, 0.1396, 0.6896], ["O", "2i", 0.1958, 0.3526, 0.1574], ["O", "2i", 0.2537, 0.297, 0.8528], ["O", "2i", 0.2491, 0.6094, 0.7448], ["O", "2i", 0.3155, 0.827, 0.5467], ["O", "2i", 0.3884, 0.8495, 0.024], ["O", "2i", 0.472, 0.9347, 0.7213]], "relaxed_in": "r²SCAN+rVV10", "starting_structure": "a measured one from the Crystallography Open Database"}, "values": {"electron_mass_mₑ": "over 50", "electron_masses_by_direction_mₑ": {"at 17° from c": 31, "at 12° from a": "over 50", "at 5° from the normal to the ac plane": "over 50"}, "electron_density_of_states_mass_mₑ": 14, "effective_density_of_conduction_states_at_300_K_per_cm3": 1.3e+21, "conduction_bottom_at": "zone-boundary point k = (0.5, 0, 0)", "distance_to_the_next_conduction_band_eV": 1.0, "hole_mass_mₑ": 12, "hole_masses_by_direction_mₑ": {"at 3° from a": 6.5, "at 9° from c": 11, "at 3° from the normal to the ac plane": "over 50"}, "hole_density_of_states_mass_mₑ": 7.4, "effective_density_of_valence_states_at_300_K_per_cm3": 5.1e+20, "valence_top_at": "zone-boundary point k = (0, 0, 0.5)", "distance_to_the_next_valence_band_eV": 0.6}, "ground_state": {"method": "r²SCAN+rVV10", "program": "dft", "energy_above_hull_meV_per_atom": 72, "magnetic_order": "none"}, "notes_on_the_results": {"notes": ["Electrons, whose edge lies at the zone-boundary point k = (0.5, 0, 0): 31.1 mₑ at 17° from c, 65 at 12° from a and 270 at 5° from the normal to the ac plane, with a harmonic mean of 59. Their density-of-states mass, with all bands and valleys, is 13.9 mₑ. At the edge's own wavevector, the next band lies 1.15 eV higher. Among the states within 0.1 eV of the edge, that vertical distance falls to about 1.00 eV.", "Holes, whose edge lies at the zone-boundary point k = (0, 0, 0.5): 6.50 mₑ at 3° from a, 10.9 at 9° from c and 120 at 3° from the normal to the ac plane, with a harmonic mean of 11.8. Their density-of-states mass, with all bands and valleys, is 7.40 mₑ. At the edge's own wavevector, the next band lies 0.71 eV lower. Among the states within 0.1 eV of the edge, that vertical distance falls to about 0.60 eV.", "The remaining notes are on the crystal's structure and ground state.", "Its volume ends 6% smaller than in the measured structure from which it began. The calculation leaves out thermal and zero-point expansion."], "on_the_method": {"known_error": "We have no test on bands as narrow as its electrons' and holes', whose masses depend strongly on the functional, and whose real carriers often hop as small polarons."}}, "run_times": {"this_property": ["r²SCAN+rVV10 single point with band energies, 4 runs (66 atoms, 24 k-points): from 21 s (bands at 50 k-points) to 66 s (bands at 320 k-points) on 16 vCPUs (AMD EPYC), summing to 3.2 min.", "BoltzTraP2, band interpolation and Boltzmann transport (66 atoms, 2 bands, 141 irreducible k-points): 2 s on 4 vCPUs (Intel Xeon).", "Together these used 51 vCPU-minutes."]}}